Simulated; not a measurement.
{"fragment": "H", "formula": "H", "covered_by": "(Cp)*, 7 in the cell, or 3.8 a nm²", "abbreviations": {"Cp": "cyclopentadienyl, C5H5"}, "face": "θ-CuAl₂(001)", "about": "Part of a network of reactions for the thermal atomic layer deposition of CuAl2 on itself. The slab was cut from the crystal at rev-vdW-DF2's lattice (a = 6.044, c = 4.870 Å), and is 7.1 Å thick, with its lowest 55% of atoms held and Al outermost. In rev-vdW-DF2 it had the lowest surface energy of 29 endings of 9 low-index faces that aren't polar, each in its smallest cell, at chemical potentials midway between those of the film's equilibria with its two neighbouring solids. In rev-vdW-DF2's tests of this slab with Cl, CO and an adatom, a finer k-mesh than the energies' moved an energy of adsorption by up to 0.07 eV (5.8%), a wider cell (where the site was the same) by 0.02 eV (1.8%), and more held layers by 0.10 eV (8.0%), where the percentages are of those energies' mean size. The film is taken to be this form of the crystal, though it may grow in another, or be amorphous.", "method": "Plane-wave PAW DFT in our DFT code. rev-vdW-DF2 made the structures and vibrations, from starts that learned potentials proposed, and r²SCAN+rVV10, optB88-vdW and RPBE are single points on those structures. optB88-vdW is close kin to rev-vdW-DF2, so their agreement shows little. RPBE has no dispersion, so it binds large fragments too weakly, to the slab and to each other. A star marks what is adsorbed. Energies are electronic, with no zero-point energy unless they say so. PET-MAD ran with D3 dispersion. The slab is Al80Cu30, with its lowest 60 atoms held, in a cell of 1.83 nm² by 25 Å, with a dipole correction. Its k-mesh is 2×2 shifted for structures and 3×3 for energies, which are extrapolated from a Gaussian smearing of 0.2 eV. Each energy had a search for lower electronic states. rev-vdW-DF2's also tested for a magnet, and the other methods have spin only where it found one. In a bond or a structure the slab's atoms are marked (s) and the layer's (l), and z is from the slab's highest atom under the layer alone. Atoms count as bonded within 1.22 times the sum of their covalent radii plus 0.1 Å, and hollows of different stacking aren't told apart. Wavenumbers are with the slab held still, so by the reduced mass the stretch of a bond to one of its atoms is too low, by up to about half where that atom is much the lighter. The layer is held still too, so the stretch of a heavy atom's bond to one of its light atoms can be several times too low. The layer's copies are spectators, and whatever the equation names is added to them. Every structure has that same count, which stay whole on the slab but are arranged anew, and its energy is taken against the layer alone, as its own search arranged it, which needn't be the lowest way. What is added can squeeze the spectators into the rest of a small cell, which can cost more than on a wide face at this coverage. Only a metal atom that is added, bare or in a complex, may bond to spectators, and not if one of its ligands is their like. Any other bond to one counts as another species, and so as another step. Whether such a layer would form, or last at a process's temperature, isn't tested here.", "the_layer_alone_in_rev-vdW-DF2": {"copies_by_their_bonds": {"C to 1 Al (×3)": 3, "C to 1 Al (×2)": 2, "C to 1 Al": 2}, "it_rebuilds_the_face": "It moves atoms of the slab by up to about 0.9 Å."}, "known_errors": ["Against 9 binding energies of H, O and small molecules on Ru, Rh and Ir, derived from measurements, the mean absolute error was 0.33 eV (29% of the mean size) in rev-vdW-DF2, 0.49 (43%) in r²SCAN+rVV10, 0.33 (29%) in optB88-vdW and 0.29 (25%) in RPBE. In rev-vdW-DF2, all of them were too strong. RPBE's error is mostly that of NH₃ and two alkanes, which it binds too weakly or not at all. In rev-vdW-DF2, 7 differences between them of over 0.2 eV (0.61 on average) were 25% off, and 100% had the right sign. So rev-vdW-DF2 missed our pass mark (0.2 eV and 25%, with differences under 50% off and 85% right in sign). Trends between faces are barely tested. No measured case had a halogen, a precursor or a large ligand, or was on Mo or a compound.", "That check is of clean faces. Among spectators only two values were checked, water's binding among O on Ru and CO's barrier to burning among O on Rh (with 0.44 of a layer, against the measured 0.5), and the mean absolute error was 0.18 eV (20% of the mean size) in rev-vdW-DF2, 0.33 (37%) in r²SCAN+rVV10, 0.18 (21%) in optB88-vdW and 0.27 (30%) in RPBE. These are too few for a pass.", "A lower arrangement may exist. A fragment that is no step's reactant has seldom had such a start.", "Of 161 random states and tops on covered faces, a search twice as long from another seed found one lower by over 0.1 eV for 29 (18%), by 1.12 eV at most, and only a higher one for 25. It found one for 1 of the 2 that had none.", "In 14 random cases with no spin in the narrower cells, VASP's r²SCAN+rVV10 gave the saddles' heights over their two ends within 0.008 eV of this program's on average (1.0% of their mean size), and 0.04 eV at worst."], "search": "The learned potential PET-MAD relaxed 122 starts, and then 64 changes to the lowest. Some were set aside, as it bonded to a spectator (9 starts); a spectator rose out of contact with the slab (5 starts); one of the slab's atoms left its site (4 starts); a spectator broke up (1 start). Another learned potential relaxed the lowest again. DFT relaxed 4 of the proposed structures.", "reaction": "0.5 H2(g) → H*", "its_energy_eV": {"covered": {"rev-vdW-DF2": -0.23, "r²SCAN+rVV10": -0.2, "optB88-vdW": -0.26, "RPBE": -0.06, "range": "0.20 eV, 107% of their mean size (0.06 eV without RPBE)", "signs": "agree"}, "clean": {"rev-vdW-DF2": -0.09, "r²SCAN+rVV10": -0.07, "optB88-vdW": -0.14, "RPBE": -0.03}}, "rise_from_the_clean_face_eV": {"rev-vdW-DF2": -0.14, "r²SCAN+rVV10": -0.13, "optB88-vdW": -0.12, "RPBE": -0.03, "range": "0.11 eV, 105% of their mean size (0.02 eV without RPBE)", "signs": "too near zero to tell"}, "in_rev-vdW-DF2": {"bonded": "H to 2 Al", "bonded_on_the_clean_face": "H to 1 Al", "bonds_to_the_slab_Å": {"H1–Al(s)": [1.72, 1.73]}, "bader_charge_e": -0.83, "work_function_eV": {"the_layer_alone": 4.17, "with_it": 4.21}, "wavenumbers_cm-1": "560 699 1681", "to_the_nearest_spectators_Å": ["H1–C(l) 2.65", "H1–C(l) 2.71", "H1–C(l) 4.87"], "structure_Å": "H1 0.00 0.00 -0.07; Al(s) -1.58 0.66 -0.12; Al(s) 1.56 -0.74 -0.14; C(l) 1.24 -1.25 1.92; C(l) -1.19 1.35 1.95; C(l) -3.95 -1.12 2.55"}, "notes": ["Some of the clean face's values are from a cell of another width."], "notes_on_the_results": {"doubts": ["H*, with the layer, moves an atom of the slab by about 0.86 Å, so it doesn't simply lie on the face as that was cut."]}, "run_times": ["a search for a fragment's layers with the learned potential PET-MAD (260 atoms): 10,960 s on 16 vCPUs (AMD EPYC).", "anneals by molecular dynamics, and relaxations with a learned potential, and not DFT (180 atoms): 95 s on one shared H100.", "relaxations with a learned potential, and not DFT, 2 runs (180 to 181 atoms): 2 to 4 s each on one shared H100.", "rev-vdW-DF2 relaxation of a slab in our DFT code, 9 runs (180 to 181 atoms): 217 to 1,080 s each on 16 vCPUs (AMD EPYC, Intel Xeon).", "rev-vdW-DF2 single point on a slab in our DFT code, with a search for lower electronic states, 3 runs (180 to 181 atoms): 41 to 600 s each on 16 vCPUs (AMD EPYC, Intel Xeon).", "a search for a fragment's poses with the learned potential PET-MAD (111 atoms): 78 s on 16 vCPUs (AMD EPYC).", "a search for a fragment's poses among spectators with the learned potential PET-MAD (181 atoms): 1,695 s on 16 vCPUs (AMD EPYC).", "r²SCAN+rVV10 single point on a slab in our DFT code, with a search for lower electronic states, 2 runs (180 to 181 atoms): 189 to 478 s each on 16 vCPUs (AMD EPYC, Intel Xeon).", "optB88-vdW single point on a slab in our DFT code, with a search for lower electronic states, 2 runs (180 to 181 atoms): 90 to 151 s each on 16 vCPUs (AMD EPYC).", "RPBE single point on a slab in our DFT code, with a search for lower electronic states, 2 runs (180 to 181 atoms): 75 to 99 s each on 16 vCPUs (AMD EPYC).", "rev-vdW-DF2 force constants of an adsorbate by finite differences in our DFT code (181 atoms): 138 s on 16 vCPUs (AMD EPYC)."]}